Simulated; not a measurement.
{"material": "amorphous SiO₂/largely crystalline HfO₂ with an oxide layer of 75% Li and 25% Ca", "family": "dipole layers between amorphous silica and largely crystalline hafnia", "design": {"dopant": "Li", "codopant": "Ca", "share": 25}, "added_cations_1e14_per_cm2": {"Ca": 1.81, "Li": 5.44}, "method": "Learned potentials made this structure. NEP89 quenched the two films, and PET-MAD relaxed them, and then, with every mass set to 25 u, melted the middle of the stack at 5000 K, held it at 3200 K for 4.5 ps, cooled it to 1400 K in 9 ps and then to 100 K, and relaxed it. r²SCAN at 500 eV (PAW, Γ point, dipole correction) then relaxed it for up to 12 steps, towards 0.12 eV/Å. Atoms tagged 0 stayed where the potentials put them, and those tagged 2 moved as one body. The undoped stacks' and crystalline oxides' values were calculated beforehand in the DFT code, with the same PAW files. A threshold shift is the vacuum step of a blank, which is the same stack with a layer of HfO₂, less this stack's.", "check_against_measurements": "This method missed its check: for six elements, differences between mean shifts were 0.32 V off, where 0.25 was allowed and predicting no change gives 0.44. That supports a large change's direction, and not its size. The other quantities are unchecked. No measured shift was compared for Ca. No measured shift was compared for Li.", "limits": "There is no silicon channel, gate metal or fixed charge, and the layer was put at the interface by hand. The potentials have no explicit long-range electrostatics. PET-MAD's energies favour large dipoles more than r²SCAN's do, so it probably exaggerates differences between layers. The slab's free faces can set its gap. The melt's height is fixed by an assumed volume for each oxide, which the added thickness mostly repeats.", "note": "This is one small glass. Its step scatters from glass to glass by 0.6 to 1.2 V, depending on the layer, so only the mean of many is a prediction. A state's shares are as the DFT code divides it among the atoms, and another division would give other shares.", "zero_of_the_shifts": "The blank only adds HfO₂ to HfO₂, which should shift nothing, yet its vacuum step lies 0.26 ± 0.05 V from that of the stack with no layer, for an unknown cause. So the zero of these shifts is unsure by about that much, and those from the blank were mostly more negative than the measured ones.", "threshold_shift_of_all_cells_V": {"mean": -0.872, "standard_error": 0.086, "cells": 127, "mean_from_the_stack_with_no_layer": -0.613}, "r2SCAN": {"vacuum_step_hafnia_less_silica_eV": -0.486, "slab_gap_eV": 4.274, "highest_filled_state_shares": {"O": 0.94, "Si": 0.0, "Hf": 0.04, "Ca": 0.0, "Li": 0.02}, "lowest_empty_state_shares": {"O": 0.65, "Si": 0.17, "Hf": 0.09, "Ca": 0.05, "Li": 0.05}, "threshold_shift_V": -1.21, "largest_force_left_eV_per_angstrom": 0.201, "dopants": {"Ca": {"effective_coordination_number": 4.49, "oxygen_bond_angstrom": 2.375, "share_of_its_oxygens_on_Si": 0.5, "share_of_its_oxygens_on_Hf": 0.88}, "Li": {"effective_coordination_number": 3.18, "oxygen_bond_angstrom": 1.932, "share_of_its_oxygens_on_Si": 0.39, "share_of_its_oxygens_on_Hf": 0.72}}, "Si_O_Si_bridges": 42, "oxygens_on_one_Si": 13, "O_O_bonds": 0}, "structure_from_the_learned_potentials": {"cell_angstrom": [10.5, 10.5, 28.0], "elements": "O O O O O Si Si O O O O O O O Si O O Si O O O Si Si Si Si O O Si O O O Si O Si O O O O O O O Si O O O Si O Si O O Si Si O O Si O Si O O Si Si O O O Si O Si O O Si O Si O O O O Hf Hf O Hf Hf O O O O O O O O Hf O O Hf Hf O Hf O Hf Hf O O O Hf O Hf Hf O Hf O Hf O O O O Hf O Hf Hf O Hf O Hf O Hf O O O O O O O O O O O O O O O Hf Hf Hf O O O O Ca Li Li O Li Li Li O Li Ca O", "tags": "0001000011000001111000010111010011111001001001101011111011010011100111102112122122111112222121222111112112221121221212221112111222121122212121121111111111111", "positions_angstrom": [[8.595, 2.858, 5.349], [7.49, 2.323, 7.66], [4.572, 2.184, 7.944], [6.258, 7.182, 14.728], [8.938, 7.068, 8.601], [7.246, 3.088, 6.25], [4.482, 1.883, 6.355], [7.182, 4.684, 6.533], [8.526, 5.836, 10.609], [5.043, 10.329, 9.249], [0.291, 10.341, 8.014], [3.583, 8.041, 5.898], [9.866, 8.601, 6.308], [5.073, 6.066, 6.462], [10.054, 2.414, 5.952], [10.425, 4.75, 11.793], [4.985, 6.502, 12.29], [4.396, 1.312, 9.323], [6.143, 2.017, 12.877], [5.875, 2.416, 5.671], [7.478, 7.368, 6.499], [3.532, 6.531, 6.502], [8.811, 2.454, 8.582], [3.392, 9.52, 12.554], [6.568, 6.095, 7.036], [9.126, 3.649, 9.62], [2.893, 0.759, 9.791], [4.298, 4.372, 15.434], [2.935, 6.519, 8.022], [3.253, 5.037, 10.222], [10.207, 0.818, 5.614], [3.209, 9.513, 6.485], [5.439, 3.354, 14.915], [0.817, 8.815, 11.156], [3.737, 3.193, 12.664], [9.122, 10.22, 13.958], [8.847, 1.096, 9.463], [2.65, 5.409, 5.688], [6.499, 6.269, 8.657], [4.927, 2.099, 10.64], [4.184, 0.282, 6.11], [2.167, 3.931, 6.229], [0.729, 5.486, 9.483], [8.343, 9.506, 8.126], [10.048, 2.59, 7.562], [7.7, 6.85, 9.661], [7.798, 4.028, 13.796], [9.527, 10.202, 9.024], [7.058, 8.104, 10.368], [0.786, 3.398, 5.525], [4.966, 7.025, 13.852], [4.663, 1.935, 12.238], [10.048, 9.572, 10.445], [4.027, 9.074, 11.127], [0.35, 6.077, 12.653], [2.064, 4.099, 7.863], [3.281, 9.637, 9.648], [3.943, 8.429, 13.708], [1.741, 9.798, 5.89], [9.868, 4.945, 10.263], [8.673, 8.107, 7.332], [3.147, 9.31, 8.087], [1.928, 8.672, 10.024], [6.967, 9.919, 15.395], [8.265, 0.354, 15.165], [3.262, 2.797, 5.824], [2.335, 5.307, 8.934], [9.355, 0.378, 16.388], [7.665, 1.867, 15.045], [6.772, 2.848, 14.128], [0.183, 7.5, 11.861], [0.245, 10.005, 6.424], [3.968, 2.871, 22.584], [5.106, 2.822, 19.012], [2.877, 3.682, 15.697], [1.526, 2.87, 22.644], [9.275, 1.295, 18.315], [2.676, 4.62, 22.219], [9.176, 8.119, 20.63], [0.944, 9.715, 17.046], [0.087, 6.369, 21.12], [9.216, 9.875, 22.58], [2.642, 6.11, 18.495], [7.79, 6.205, 18.741], [1.719, 9.599, 12.398], [10.119, 9.814, 18.888], [1.926, 10.279, 15.337], [9.216, 2.874, 22.583], [6.774, 2.872, 22.637], [2.675, 1.119, 22.218], [6.456, 1.122, 20.819], [4.94, 4.986, 16.803], [7.922, 4.621, 22.211], [3.899, 4.609, 18.601], [1.526, 9.868, 22.643], [0.089, 2.871, 21.114], [9.178, 1.128, 20.626], [1.2, 3.151, 16.835], [3.656, 1.123, 18.569], [7.39, 0.548, 18.168], [2.693, 2.982, 18.268], [1.934, 5.91, 12.898], [2.675, 8.118, 22.22], [4.991, 9.876, 19.026], [3.517, 5.092, 12.164], [5.337, 6.372, 21.11], [6.451, 4.622, 20.82], [7.922, 8.121, 22.212], [5.169, 6.346, 18.969], [9.267, 4.529, 15.076], [3.928, 1.122, 20.632], [7.443, 8.275, 17.372], [6.775, 6.372, 22.636], [3.968, 9.874, 22.59], [9.098, 7.958, 18.525], [3.927, 8.126, 20.633], [3.5, 8.02, 18.447], [7.925, 1.122, 22.21], [1.204, 1.121, 20.828], [0.091, 9.869, 21.113], [10.346, 6.425, 18.997], [9.138, 4.678, 18.461], [2.472, 9.958, 18.511], [5.338, 2.871, 21.111], [8.017, 5.562, 16.273], [2.155, 8.064, 16.938], [10.41, 3.029, 18.99], [1.202, 4.622, 20.833], [1.528, 6.369, 22.651], [3.971, 6.372, 22.587], [0.818, 1.302, 17.391], [6.776, 9.872, 22.638], [4.629, 0.82, 16.841], [10.064, 8.153, 16.775], [9.173, 4.628, 20.628], [3.924, 4.626, 20.63], [9.216, 6.371, 22.592], [8.235, 3.037, 17.758], [1.204, 8.116, 20.831], [6.087, 9.889, 17.254], [5.337, 9.872, 21.114], [6.402, 6.524, 17.27], [0.015, 4.79, 16.884], [6.453, 8.123, 20.821], [0.099, 2.958, 15.046], [3.919, 0.559, 12.874], [8.457, 7.961, 15.042], [6.725, 9.648, 9.41], [1.056, 6.547, 17.453], [4.105, 5.668, 14.397], [2.836, 8.571, 15.343], [5.408, 7.764, 10.976], [6.544, 2.314, 17.905], [9.976, 6.108, 14.028], [3.586, 0.745, 15.31], [0.51, 0.865, 14.041], [4.912, 8.085, 17.009]]}, "structure_after_r2SCAN": {"cell_angstrom": [10.5, 10.5, 28.0], "elements": "O O O O O Si Si O O O O O O O Si O O Si O O O Si Si Si Si O O Si O O O Si O Si O O O O O O O Si O O O Si O Si O O Si Si O O Si O Si O O Si Si O O O Si O Si O O Si O Si O O O O Hf Hf O Hf Hf O O O O O O O O Hf O O Hf Hf O Hf O Hf Hf O O O Hf O Hf Hf O Hf O Hf O O O O Hf O Hf Hf O Hf O Hf O Hf O O O O O O O O O O O O O O O Hf Hf Hf O O O O Ca Li Li O Li Li Li O Li Ca O", "tags": "0001000011000001111000010111010011111001001001101011111011010011100111102112122122111112222121222111112112221121221212221112111222121122212121121111111111111", "positions_angstrom": [[8.595, 2.858, 5.349], [7.49, 2.323, 7.66], [4.572, 2.184, 7.944], [6.183, 7.481, 14.756], [8.938, 7.068, 8.601], [7.246, 3.088, 6.25], [4.482, 1.883, 6.355], [7.182, 4.684, 6.533], [8.51, 5.843, 10.604], [5.034, 10.369, 9.261], [0.291, 10.341, 8.014], [3.583, 8.041, 5.898], [9.866, 8.601, 6.308], [5.073, 6.066, 6.462], [10.054, 2.414, 5.952], [10.418, 4.79, 11.791], [4.973, 6.734, 12.266], [4.366, 1.336, 9.319], [6.127, 2.246, 12.782], [5.875, 2.416, 5.671], [7.478, 7.368, 6.499], [3.532, 6.531, 6.502], [8.811, 2.454, 8.582], [3.343, 9.686, 12.538], [6.568, 6.095, 7.036], [9.131, 3.654, 9.616], [2.85, 0.797, 9.74], [4.398, 4.58, 15.387], [2.935, 6.519, 8.022], [3.25, 5.09, 10.228], [10.207, 0.818, 5.614], [3.209, 9.513, 6.485], [5.5, 3.485, 14.934], [0.8, 8.857, 11.173], [3.73, 3.356, 12.642], [9.209, 10.363, 13.875], [8.848, 1.098, 9.456], [2.65, 5.409, 5.688], [6.499, 6.269, 8.657], [4.865, 2.202, 10.587], [4.184, 0.282, 6.11], [2.167, 3.931, 6.229], [0.724, 5.489, 9.465], [8.343, 9.506, 8.126], [10.048, 2.59, 7.562], [7.694, 6.861, 9.659], [7.624, 4.441, 13.749], [9.527, 10.202, 9.024], [7.084, 8.148, 10.332], [0.786, 3.398, 5.525], [4.931, 7.254, 13.828], [4.635, 2.095, 12.185], [10.027, 9.592, 10.447], [3.976, 9.182, 11.127], [0.31, 6.113, 12.688], [2.064, 4.099, 7.863], [3.23, 9.674, 9.647], [3.9, 8.634, 13.703], [1.741, 9.798, 5.89], [9.865, 4.965, 10.263], [8.673, 8.107, 7.332], [3.147, 9.31, 8.087], [1.896, 8.698, 10.022], [6.964, 10.339, 15.276], [8.34, 0.618, 15.005], [3.262, 2.797, 5.824], [2.335, 5.307, 8.934], [9.416, 0.782, 16.232], [7.914, 2.182, 14.68], [6.784, 3.111, 13.988], [0.179, 7.54, 11.869], [0.245, 10.005, 6.424], [3.911, 3.391, 22.44], [5.101, 3.342, 18.851], [2.991, 3.831, 15.596], [1.469, 3.39, 22.5], [9.279, 1.76, 18.136], [2.618, 5.14, 22.074], [9.119, 8.639, 20.486], [0.932, 10.2, 16.871], [0.03, 6.889, 20.976], [9.159, 10.395, 22.436], [2.61, 6.589, 18.285], [7.736, 6.678, 18.598], [1.68, 9.721, 12.36], [10.039, 10.338, 18.729], [1.94, 10.846, 15.225], [9.159, 3.394, 22.438], [6.717, 3.392, 22.493], [2.618, 1.639, 22.073], [6.398, 1.642, 20.675], [5.002, 5.336, 16.695], [7.864, 5.141, 22.067], [3.877, 5.1, 18.474], [1.469, 10.388, 22.499], [0.032, 3.391, 20.97], [9.121, 1.648, 20.482], [1.212, 3.599, 16.678], [3.583, 1.608, 18.442], [7.344, 1.274, 17.892], [2.635, 3.501, 18.203], [1.911, 5.957, 12.9], [2.618, 8.638, 22.076], [4.992, 10.437, 18.888], [3.533, 5.264, 12.164], [5.28, 6.892, 20.966], [6.394, 5.142, 20.676], [7.865, 8.641, 22.068], [5.106, 6.896, 18.794], [9.053, 4.63, 15.205], [3.871, 1.642, 20.488], [7.329, 8.844, 17.41], [6.718, 6.892, 22.491], [3.911, 10.394, 22.445], [9.048, 8.467, 18.382], [3.87, 8.646, 20.489], [3.459, 8.487, 18.302], [7.868, 1.642, 22.065], [1.146, 1.641, 20.684], [0.034, 10.389, 20.969], [10.31, 6.917, 18.835], [9.161, 5.248, 18.295], [2.433, 10.424, 18.392], [5.28, 3.391, 20.967], [8.075, 6.186, 16.171], [2.131, 8.567, 16.768], [10.206, 3.499, 18.861], [1.144, 5.142, 20.688], [1.471, 6.889, 22.506], [3.914, 6.892, 22.442], [0.822, 1.783, 17.336], [6.719, 10.392, 22.494], [4.519, 1.296, 16.695], [10.017, 8.623, 16.642], [9.116, 5.147, 20.483], [3.867, 5.146, 20.486], [9.159, 6.891, 22.447], [8.41, 3.68, 17.077], [1.146, 8.636, 20.687], [6.04, 10.471, 17.112], [5.28, 10.392, 20.97], [6.368, 7.074, 17.101], [0.093, 5.257, 16.759], [6.396, 8.643, 20.677], [0.143, 3.317, 14.946], [3.894, 0.725, 12.782], [8.617, 8.113, 14.821], [6.729, 9.698, 9.376], [1.016, 7.034, 17.217], [4.154, 5.827, 14.32], [3.248, 9.262, 15.491], [5.436, 7.98, 10.992], [6.555, 3.004, 17.606], [9.909, 6.193, 14.017], [3.426, 1.629, 15.233], [0.479, 1.251, 13.865], [4.823, 8.661, 16.822]]}, "run_times": ["melt and quench of 2 cells with the learned potential PET-MAD, 64 runs (157 atoms): 1,968 to 5,883 s each on 4 vCPUs (AMD EPYC, Intel Xeon).", "r²SCAN relaxation, 127 runs (157 atoms): 94 to 970 s each on 16 vCPUs (AMD EPYC, Intel Xeon).", "HSE06 single point, 4 runs (157 atoms): 369 to 795 s each on 16 vCPUs (AMD EPYC, Intel Xeon)."]}